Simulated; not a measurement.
{"formula": "WNi4Pd3", "space_group": "I4/mmm", "property": "plasma frequency and Fermi velocity", "method": {"name": "r²SCAN", "program": "The DFT code and BoltzTraP2 26.3.1", "known_error": "In our tests on 28 metals, its plasma frequencies missed the measured ones by 13% in the median and were mostly too high, most of all in the magnets Fe and FeSn, at 1.7 and 2.6 times the measured."}, "notes": ["BoltzTraP2 interpolated the bands from 1183 irreducible k-points. The sums over the Fermi surface are at 300 K, without spin–orbit coupling. The plasma frequency is Drude's, unscreened. All electrons are taken to have one mean free path λ, which isn't calculated. Correlations that make electrons heavier are left out."], "values": {"plasma_frequency_eV": 3.6, "rms_fermi_velocity_1e5_m_per_s": 2.98, "resistivity_times_mean_free_path_1e-16_ohm_m2": 13.1, "lowest_plasma_frequency_eV": 3.17, "highest_plasma_frequency_eV": 3.8, "resistivity_times_mean_free_path_along_best_axis_1e-16_ohm_m2": 12.1, "resistivity_times_mean_free_path_along_worst_axis_1e-16_ohm_m2": 15.6}, "structure": {"cell": {"a": 3.811, "c": 14.037}, "sites": [["W", "2a", 0, 0, 0], ["Ni", "8g", 0, 0.5, 0.1203], ["Pd", "2b", 0, 0, 0.5], ["Pd", "4e", 0, 0, 0.2521]], "relaxed_in": "r²SCAN", "starting_structure": "a calculated one from the Alexandria database"}, "ground_state": {"method": "r²SCAN", "program": "dft", "energy_above_hull_meV_per_atom": 102, "magnetic_order": "none"}, "notes_on_the_results": {"notes": ["The plasma frequency is 3.80 eV in the ab plane and 3.17 along c, with a root mean square of 3.60. On their own k-mesh, these sums have 0.71 states per eV and atom at the Fermi level.", "The resistivity times λ is 12.1 × 10⁻¹⁶ Ω m² in the ab plane and 15.6 along c, with a harmonic mean of 13.1."]}, "run_times": {"this_property": ["r²SCAN single point with band energies, 2 runs (8 atoms, 400 k-points): 21 s (bands at 87 k-points) and 29 s (bands at 180 k-points) on 4 vCPUs (Intel Xeon).", "r²SCAN single point with band energies, 6 runs (8 atoms, 400 k-points): from 6 s (bands at 591 k-points) to 18 s (bands at 525 k-points) on 16 vCPUs, summing to 77 s.", "BoltzTraP2, band interpolation and Boltzmann transport, 4 runs (8 atoms, 7 bands): from 4 s (87 irreducible k-points) to 10 s (1,183 irreducible k-points) on 4 vCPUs (Intel Xeon), summing to 23 s.", "Together these used 25 vCPU-minutes."]}}